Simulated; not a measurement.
{"step": "CH2CH(CH2)O* → CH2CH(CH)O* + H*", "face": "Ir(211)", "about": "Part of a network of reactions for the thermal atomic layer deposition of Ir on itself. The slab was cut from the crystal at rev-vdW-DF2's lattice (a = 3.859 Å), and is 8.5 Å thick, with its lowest 50% of atoms held. It has (111) terraces three atoms wide, between (100) steps. In rev-vdW-DF2's tests of this slab with Cl, CO and an adatom, a finer k-mesh than the energies' moved an energy of adsorption by up to 0.008 eV (0.4%), a wider cell (where the site was the same) by 0.009 eV (0.5%), and more held layers by 0.02 eV (1.2%), where the percentages are of those energies' mean size.", "method": "Plane-wave PAW DFT in our DFT code. rev-vdW-DF2 made the structures and vibrations, from starts that learned potentials proposed, and r²SCAN+rVV10, optB88-vdW and RPBE are single points on those structures. optB88-vdW is close kin to rev-vdW-DF2, so their agreement shows little, and RPBE has no dispersion, so it binds large fragments too weakly. A star marks what is adsorbed. Each fragment is alone in its cell on a clean face, where a film that grows is crowded and rough. Energies are electronic, with no zero-point energy unless they say so. The slab is Ir72, with its lowest 36 atoms held, in a cell of 1.09 nm² by 25 Å, with a dipole correction. Its k-mesh is 2×2 shifted for structures and 3×3 shifted for energies, which are extrapolated from a Gaussian smearing of 0.2 eV. Each energy had a search for lower electronic states. rev-vdW-DF2's also tested for a magnet, and the other methods have spin only where it found one. Wavenumbers are with the slab held still, so by the reduced mass the stretch of a bond to one of its atoms is too low, by up to about half where that atom is much the lighter. Reactants and products are each at their lowest found, and apart, from runs that aren't among those timed here. Atoms count as bonded within 1.22 times the sum of their covalent radii plus 0.1 Å, and hollows of different stacking aren't told apart.", "search": "The learned potential PET-MAD began 18 scans and 40 guesses with the bonds half made, and refined the lowest, which it also tried at 24 other places. Another learned potential climbed from 32 copies of the lowest tops. DFT tried 3 of the lowest paths, and a lower one may exist. Moves between sites and conformers are taken to be faster than the step. One calculator jumped between all these structures, which is the likely cause of any warning on its trajectory's energy.", "known_errors": ["Against 15 barriers of small molecules on Ru, Rh, Ir and NiAl, derived from measurements (three are those of functionals that match molecular beams, one of them RPBE), the mean absolute error was 0.41 eV (46% of the mean size) in rev-vdW-DF2, 0.50 (55%) in r²SCAN+rVV10, 0.35 (39%) in optB88-vdW and 0.16 (18%) in RPBE. On average rev-vdW-DF2 put the 7 from the gas 0.56 eV (77%) too low, the 5 splittings on the surface 0.29 eV (31%) too low and the 3 recombinations 0.28 eV (22%) too high. In rev-vdW-DF2, 29 differences between them of over 0.2 eV (0.87 on average) were 58% off, and 86% had the right sign. So rev-vdW-DF2 missed our pass mark (0.2 eV and 25%, with differences under 50% off and 85% right in sign). RPBE met it. Trends between faces are barely tested. No measured case had a halogen, a precursor or a large ligand, or was on Mo or a silicide.", "A random 162 steps were searched again on PET-MAD alone, about three times as hard and from another seed. In rev-vdW-DF2 its top was over 0.1 eV lower (about 14% of a typical barrier) in 24, and that much higher in 11. Only 10 of the lower ones were converged saddles that lead to the products, and those were at most 0.5 eV lower.", "As a test of the program alone, VASP made r²SCAN+rVV10 single points on the same structures for 1099 steps of smaller fragments without spin. Its barriers differed from our DFT code's by a mean 0.004 eV (0.6% of their mean size), and by at most 0.03."], "outcome": "The top is a saddle that was converged on DFT's forces, with a negative curvature along its mode. DFT relaxations from its two sides gave the structures before and after it. Those could stop at 0.05 eV/Å, so either may be a shelf and no true minimum.", "top_above_the_reactants_eV": {"rev-vdW-DF2": 0.78, "r²SCAN+rVV10": 0.61, "optB88-vdW": 0.95, "RPBE": 1.19, "range": "0.58 eV, 66% of their mean size (0.34 eV without RPBE)"}, "reaction_energy_eV": {"rev-vdW-DF2": -0.42, "r²SCAN+rVV10": -0.69, "optB88-vdW": -0.26, "RPBE": 0.09, "range": "0.78 eV, 214% of their mean size (0.43 eV without RPBE)", "signs": "differ, but only by RPBE's"}, "rates": {"about": "By transition-state theory, at kT/h over the highest in free energy of the top and the two sides, with no tunnelling, diffusion or count of equivalent paths. Where two fragments meet, a constant is per site, and is to be multiplied by both coverages. The adsorbate's atoms vibrate harmonically on a rigid slab, with imaginary modes and those under 50 cm⁻¹ raised to that, which understates the entropy of what is loosely bound.", "°C": [200, 300, 400], "forward": {"rev-vdW-DF2_zero_point_change_to_the_top_eV": -0.13, "rev-vdW-DF2_prefactor_over_the_top_at_300_°C_per_s": "4.1e+12", "log10_rate_constant_per_s": {"rev-vdW-DF2": [5.6, 6.8, 7.7], "r²SCAN+rVV10": [7.4, 8.3, 9.0], "optB88-vdW": [3.8, 5.4, 6.5], "RPBE": [1.2, 3.2, 4.7], "range": [6.2, 5.1, 4.3], "range_without_RPBE": [3.6, 2.9, 2.5]}}, "backward": {"rev-vdW-DF2_zero_point_change_to_the_top_eV": -0.02, "rev-vdW-DF2_prefactor_over_the_top_at_300_°C_per_s": "1.4e+13", "log10_rate_constant_per_s": {"rev-vdW-DF2": [0.4, 2.7, 4.3], "r²SCAN+rVV10": [-0.7, 1.8, 3.5], "optB88-vdW": [0.4, 2.7, 4.3], "RPBE": [1.5, 3.6, 5.0], "range": [2.2, 1.8, 1.5], "range_without_RPBE": [1.1, 0.9, 0.8]}}}, "in_rev-vdW-DF2": {"apart": {"CH2CH(CH2)O*": "C to 1 Ir (×2); O to 1 Ir", "CH2CH(CH)O*": "C to 2 Ir; C to 1 Ir; O to 2 Ir", "H*": "H to 2 Ir"}, "along_the_path": {"before": {"eV_against_the_top_on_the_structures_mesh": -0.29, "parting_C6–H8_Å": 1.15, "bonded": "C to 1 Ir (×2); O to 1 Ir"}, "top": {"eV_against_the_top_on_the_structures_mesh": 0.0, "parting_C6–H8_Å": 1.45, "bonded": "C to 1 Ir; C to 2 Ir; H to 1 Ir; O to 2 Ir"}, "after": {"eV_against_the_top_on_the_structures_mesh": -0.86, "parting_C6–H8_Å": 4.16, "bonded": "C to 1 Ir; C to 2 Ir; H to 2 Ir; O to 2 Ir"}}, "at_the_top": {"bonds_to_the_slab_Å": {"C1–Ir(s)": [2.09], "C6–Ir(s)": [2.11, 2.17], "H8–Ir(s)": [1.66], "O9–Ir(s)": [2.05, 2.28]}, "own_bonds_Å": {"C1–H2": 1.1, "C1–H3": 1.1, "C1–C4": 1.53, "C4–H5": 1.11, "C4–C6": 1.52, "C6–H7": 1.1, "C4–O9": 1.44}, "bader_charge_e": -0.65, "bader_charges_e": {"C1": -0.15, "H2": 0.03, "H3": 0.02, "C4": 0.49, "H5": 0.03, "C6": -0.21, "H7": 0.05, "H8": 0.02, "O9": -0.92}, "work_function_eV": {"clean": 5.53, "with_it": 4.93}, "d_band_centre_of_the_bonded_atoms_when_clean_eV": -2.1, "largest_move_of_a_slab_atom_Å": 0.17, "wavenumbers_cm-1": "562i 140 206 266 365 409 465 500 563 637 672 694 840 927 961 1025 1068 1100 1188 1230 1260 1384 1962 2838 2919 2927 2978", "structure_Å": "C1 0.00 0.00 1.85; H2 -0.86 -0.21 2.51; H3 0.92 -0.34 2.35; C4 0.11 1.49 1.54; H5 0.18 2.08 2.49; C6 1.37 1.70 0.73; H7 2.24 1.37 1.32; H8 1.55 3.10 1.04; O9 -1.03 2.03 0.86; Ir(s) -0.18 -1.06 0.06; Ir(s) 1.34 0.78 -1.18; Ir(s) 1.71 3.39 -0.59; Ir(s) -0.78 2.55 -1.34; Ir(s) -2.31 0.66 0.00"}}, "run_times": ["a search for a fragment's poses with the learned potential PET-MAD (81 atoms): 616 s on 16 vCPUs (Intel Xeon).", "a search for a step's saddles with the learned potential PET-MAD (81 atoms): 1,164 s on 16 vCPUs (Intel Xeon).", "rev-vdW-DF2 search for a saddle and its ends in our DFT code, with the learned potential PET-MAD choosing the steps (81 atoms): 1,852 s on 16 vCPUs (AMD EPYC).", "rev-vdW-DF2 relaxation of a slab in our DFT code (72 atoms): 37 s on 16 vCPUs (AMD EPYC).", "rev-vdW-DF2 single point on a slab in our DFT code, with a search for lower electronic states, 3 runs (72 to 81 atoms): 23 to 428 s each on 16 vCPUs (AMD EPYC).", "r²SCAN+rVV10 single point on a slab in our DFT code, with a search for lower electronic states, 2 runs (72 to 81 atoms): 120 to 563 s each on 16 vCPUs (AMD EPYC, Intel Xeon).", "optB88-vdW single point on a slab in our DFT code, with a search for lower electronic states, 2 runs (72 to 81 atoms): 48 to 131 s each on 16 vCPUs (AMD EPYC, Intel Xeon).", "RPBE single point on a slab in our DFT code, with a search for lower electronic states, 2 runs (72 to 81 atoms): 37 to 93 s each on 16 vCPUs (AMD EPYC, Intel Xeon).", "searches for saddles and their ends with a learned potential, and not DFT (81 atoms): 21 s on one shared H100.", "rev-vdW-DF2 force constants of an adsorbate by finite differences in our DFT code, 2 runs (81 atoms): 473 to 928 s each on 16 vCPUs (AMD EPYC, Intel Xeon)."]}